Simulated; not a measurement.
{"formula": "Rb3Mn2Br7", "space_group": "I4/mmm", "property": "relaxed structure and formation energy", "method": {"name": "r²SCAN+U+rVV10 (U = 1.7 eV on Mn)", "program": "dft", "known_error": "On oxides and halides with a U in our tests, it missed measured formation enthalpies by 0.03 eV per atom and volumes by 2% on average. Its competing phases and elements may have used any of our builds. Put on one zero, their energies agreed within 0.13 meV per atom in nine of ten, but about one magnetic run in fifty ended in another state."}, "notes": ["The hull is built from a list of measured and predicted phases of these elements, in the same method. Most of those were relaxed by a learned potential and then loosely by DFT, which in a few left the potential's cell as it was.", "The energies of the metals with a U, and of O₂, F₂ and Cl₂, each have a shift that is fitted to measured formation enthalpies.", "A label such as Rb1 counts that element's sites, in the structure's order.", "The formation energy is relative to bcc Rb, Mn's fitted energy and solid Br₂.", "Our list of phases has no other structure of this formula, so none was compared.", "Its gap is called direct or indirect in the zone of the magnetic cell, which is twice as large as the crystal's primitive cell and folds its bands.", "In our tests on five chlorides and bromides, the gap in r²SCAN with a U was up to 1.5 eV too narrow.", "r²SCAN+U+rVV10 can choose the wrong magnetic order, or give one to a crystal that really has none."], "caution": "Some of these results are doubtful; see the notes after them.", "values": {"formation_energy_eV_per_atom": -1.643, "energy_above_hull_meV_per_atom": 11, "band_gap_eV": 3.86, "gap_is_direct": false, "least_direct_gap_eV": 4.04, "density_g_per_cm3": 3.96, "volume_Å3_per_atom": 32.31, "magnetic_order": "antiferromagnetic", "kind_of_order_is_decided_in_this_method": true, "net_moment_μB_per_formula_unit": 0.0, "dimensions_of_bonding": 3, "is_polar": false, "nearest_neighbours_Å": {"Mn–Br": 2.63, "Rb–Br": 3.38}, "neighbours": {"Rb1": "12 Br (8 at 3.72 and 4 at 3.76 Å) [RbBr₁₂ cuboctahedron]", "Rb2": "9 Br (1 at 3.38, 4 at 3.54 and 4 at 3.79 Å)", "Mn": "6 Br (1 at 2.63, 4 at 2.67 and 1 at 2.73 Å) [MnBr₆ octahedron]", "Br1": "2 Mn at 2.73 Å (180° apart) and 4 Rb at 3.76 Å", "Br2": "1 Mn at 2.63 Å and 5 Rb (1 at 3.38 and 4 at 3.79 Å)", "Br3": "2 Mn at 2.67 Å (174° apart) and 4 Rb (2 at 3.54 and 2 at 3.72 Å)"}, "lowest_mixture_of_other_formulas": [{"formula": "RbMnBr3", "space_group": "Pnma", "share_of_atoms": 0.694, "formation_energy_eV_per_atom": -1.585, "structure_is_by_analogy": true}, {"formula": "Rb4MnBr6", "space_group": "R-3c", "share_of_atoms": 0.306, "formation_energy_eV_per_atom": -1.812, "structure_is_by_analogy": true}], "energy_above_that_mixture_meV_per_atom": 11}, "structure": {"cell": {"a": 5.323, "c": 27.362}, "sites": [["Rb", "2a", 0, 0, 0], ["Rb", "4e", 0, 0, 0.1803], ["Mn", "4e", 0, 0, 0.4001], ["Br", "2b", 0, 0, 0.5], ["Br", "4e", 0, 0, 0.3039], ["Br", "8g", 0, 0.5, 0.0949]], "relaxed_in": "r²SCAN+U+rVV10 (U = 1.7 eV on Mn)", "before_relaxation": {"source": "a calculated one from the Materials Project", "space_group": "I4/mmm", "cell": {"a": 5.408, "c": 27.812}, "sites": [["Rb", "2a", 0, 0, 0], ["Rb", "4e", 0, 0, 0.1808], ["Mn", "4e", 0, 0, 0.4001], ["Br", "2b", 0, 0, 0.5], ["Br", "4e", 0, 0, 0.3056], ["Br", "8g", 0, 0.5, 0.0959]]}}, "notes_on_the_results": {"notes": ["A learned potential took the relaxation's first steps, and DFT finished it. Its relaxation looked for no distortion of lower symmetry, except any that an order of spins or orbitals brings. A separate calculation of its harmonic phonons, in the same method, gave an imaginary mode. That may mean that the crystal would distort at 0 K, but in a metal or a magnet it can also be only an error of that calculation. These values are for the structure as given.", "Through its 6 Br, Mn shares corners with 5 Mn (Mn–Br–Mn 174 to 180°). That count leaves out Rb.", "The relaxed crystal is itself among the listed phases, one from the Materials Project, and the Materials Project or the COD lists a sample in its space group.", "Occupations of the d shells' natural orbitals, out of 1 for each spin, with U = 1.7 eV on Mn: Mn, majority 1.00 × 3, 0.99 × 2 and minority 0.10 × 2, 0.03 × 3."]}, "run_times": {"relaxation_and_ground_state": ["r²SCAN+U+rVV10 single point, 6 runs (12 atoms, spin-polarised): from 8 s (25 k-points, light settings) to 17 s (36 k-points, light settings) on 4 vCPUs, summing to 76 s.", "r²SCAN+U+rVV10 single point, 8 runs (spin-polarised): from 7 s (24 atoms, 18 k-points, light settings) to 18 s (24 atoms, 75 k-points) on 16 vCPUs (AMD EPYC), summing to 91 s.", "r²SCAN+U+rVV10 relaxation (12 atoms, 25 k-points, spin-polarised, 5 steps): 10 s on 16 vCPUs (AMD EPYC).", "r²SCAN+U+rVV10 single point with band energies, 4 runs (24 atoms, 75 k-points, spin-polarised): from 21 s (bands at 5 k-points) to 41 s (bands at 29 k-points) on 16 vCPUs (AMD EPYC), summing to 1.9 min.", "Together these used 62 vCPU-minutes."]}}